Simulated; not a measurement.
{"formula": "Rb2NiVS4", "space_group": "Fddd", "property": "band gap", "method": {"name": "HSE06, without phonons or spin–orbit coupling", "program": "dft", "known_error": "In our tests on 44 magnetic insulators of 3d metals, HSE06 missed the measured gap, mostly an edge of absorption, by 0.7 eV on average, and was usually too wide."}, "notes": ["HSE06's band edges were sought on its k-mesh, at points where the ground state's bands lie at or near their edges, and where its own levels pointed to a narrower gap. So a place that symmetry doesn't fix is usually taken from those bands, and is only rough.", "HSE06 can open a false gap in a magnetic chalcogenide, pnictide or intermetallic compound of V, Cr, Fe, Co or Ni that is really a metal, or make a real gap far too wide: in one of our tests three times the measured one.", "Coordinates of k are in the reciprocal axes of the conventional cell.", "The remaining notes are on the crystal's structure and ground state.", "r²SCAN's large moments can open a gap in a chalcogenide or pnictide of Fe, Co or Ni that is really a metal, as FeSe is, though a real gap may also be over twice as wide.", "r²SCAN+rVV10 can choose the wrong magnetic order, or give one to a crystal that really has none."], "values": {"band_gap_eV": 1.9, "gap_type": "indirect", "valence_top_at": "zone-boundary point k = (0.5, 0.5, 0.5)", "conduction_bottom_at": "Γ", "least_direct_gap_eV": 2.05, "least_direct_gap_at": "near k = (0.38, 1, 0)", "sizes_of_the_largest_moments_within_atomic_spheres_μB": {"Ni": 0.93, "V": 0.17}}, "structure": {"origin_choice": 2, "cell": {"a": 5.36, "b": 13.279, "c": 22.977}, "sites": [["Rb", "16g", 0.125, 0.125, 0.3014], ["Ni", "8a", 0.125, 0.125, 0.125], ["V", "8b", 0.125, 0.125, 0.625], ["S", "32h", 0.1171, 0.2791, 0.8231]], "relaxed_in": "r²SCAN+rVV10", "starting_structure": "a calculated one from the Alexandria database"}, "ground_state": {"method": "r²SCAN+rVV10", "program": "dft", "energy_above_hull_meV_per_atom": 0, "band_gap_eV": 0.38, "magnetic_order": "antiferromagnetic"}, "run_times": {"this_property": ["HSE06 single point with band energies (16 atoms, 24 k-points, bands at 1 k-point, spin-polarised): 54 s on 16 vCPUs (AMD EPYC)."]}}